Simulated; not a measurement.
{"film": "Ru", "face": "Ru(0001)", "precursor": "Ru(chd)(CO)3", "co_reactants": ["N2O"], "abbreviations": {"chd": "1,3-cyclohexadiene, C6H8", "C6H6": "benzene, C6H6"}, "about": "A calculated cycle of thermal atomic layer deposition (ALD), in growth on one face of the film itself, so it says nothing of nucleation on another material. Its values are calculated, and use a measurement only where they say so. The precursor and the process may never have been tried, and volatility wasn't calculated. * marks an adsorbed species, (g) a gas and (s) a solid. Formulas show which atoms are joined, and no multiple bonds.", "caveat": "In rev-vdW-DF2's tests of this slab with Cl, CO and an adatom, a finer k-mesh than the energies' moved an energy of adsorption by up to 0.01 eV (0.5%), a wider cell (where the site was the same) by 0.01 eV (0.6%), and more held layers by 0.07 eV (3.3%), where the percentages are of those energies' mean size.", "series": ["Thermal ALD on Ru(0001) with N2O, in which the metal's precursor changes", "Thermal ALD on Ru(0001) from Ru(chd)(CO)3, in which the co-reactant changes", "Thermal ALD from Ru(chd)(CO)3 and N2O, in which the film or its face changes"], "conditions": "Ru(chd)(CO)3 at 10 Pa for 2 s, then N2O at 100 Pa for 10 s, each followed by 5 s in vacuum.", "method": {"slab": "The slab was cut from the crystal at rev-vdW-DF2's lattice (a = 2.711, c = 4.276 Å), and is 6.4 Å thick, with its lowest 50% of atoms held.", "dft": "Plane-wave PAW DFT in our DFT code. Each adsorbed fragment and each step was calculated alone on a slab about 11 to 14 Å wide. Learned potentials proposed poses and paths, and rev-vdW-DF2 gave the structures and the adsorbates' harmonic vibrations. r²SCAN+rVV10, optB88-vdW and RPBE are single points on those. optB88-vdW is close kin to rev-vdW-DF2, so their agreement shows little. RPBE has no dispersion, and can leave a molecule unbound on those structures, which acts as a false barrier to its landing, so its kinetics means little for bulky precursors.", "network": "The steps were listed by rule: the loss of each ligand, the scissions of small fragments, chosen transfers of H and of ligands, and the ways to volatile products. A step outside that list may be faster. A metal complex or silane that any of our cycles doses is taken only in the pose in which it lands, even where a step makes it on the face. Some have a form that is lower by 0.2 to about 2 eV, so such a step can be far too slow. A larger ligand breaks down only by the one or two routes that a rough search with the learned potential PET-MAD found easiest, and takes H in one order. That choice matters: for one Ru precursor, adding other cycles' carbon fragments cut the growth 7 to 600 times, and the precursor's own deposition thousands of times.", "rates": "Harmonic transition-state theory, on the adsorbates' own modes less a saddle's lowest, with those under 50 cm⁻¹ raised to that, and ideal gases with their full entropy. There's no tunnelling, and equivalent paths count once. Diffusion and a molecule's landing in its adsorbed state are assumed to have no barrier. An atom joins or leaves a solid, with no barrier, as a bare adatom. On a flat face a lone one usually lies well above the solid, so the last ligand may leave more easily at a real step or island. A metal atom can also do so with one of the face's O, as at a kink, and in a further run with one halogen. Either can give etching, which may or may not be real. Where DFT's layers of a compound film's own elements, or of Al or Zn, gather into islands, atoms also pass straight between those and the solids, which can speed etching as well as growth, though a step's values are a lone adatom's. Other atoms first have to leave theirs.", "simulation": "Our own mean-field rate equations, with 15 sites a nm² and nothing fitted to measurements, ran from the clean face for up to 100 cycles. Residues can go on building up for thousands, so even a growth that isn't marked as still changing may later fall, or stop. By-products never return, one with a metal, Si or B but no C or H leaves no faster than its vapour pressure in that functional allows (where it isn't also a reactant, and the calculated solids and 100 Pa of O2 can make it up; RPBE's is often many powers of ten above the others', and can give false etching), and the face keeps its structure. In a cycle, residues stay on top and block the face, and a solid that their chemical potentials favour is only noted. The precursor was also run by itself, on the steps that all its cycles on this face share, and once more with its metal's carbides, nitrides, oxides and phosphides free to grow and one atomic layer of the film within reach. Any carbon of its own can also become graphite, with no barrier, in a third such run, and in no other. In those three its own O, and its N except on a nitride, are crowded as its other fragments are. No other solid has a surface of its own, so the model can miss the growth of an oxide that ends a real window. The cycles ended sooner only where they repeated exactly, or were very slow to integrate. Any others are marked as still changing if their deposit varied by over 5% plus 0.005 atoms a nm² in the last 30, unless they swing. A swing's mean can depend on the time steps. Bare foreign adatoms that are under 1e-20 a site name no solid, unless the face also holds islands of them, or bare carbon chains.", "crowding": "A fragment's binding weakens as in DFT's layers of it, or of one with the same two or more atoms other than H, and steeply beyond the densest, which a small cell can make too sharp for a large ligand. Any other, and NH3, is raised by the layer's spreading pressure times its van der Waals footprint, and if it's volatile by at most its binding. Any attraction in DFT's layers is left out, unless single atoms gather into islands. A gas with a calculated vapour pressure counts as volatile above 1e-4 Pa, a sharp switch that can itself start or stop the growth. Only this cycle's own layers lend their curves, so another cycle on this face may crowd the same fragment differently. A molecule that may lie on top of the layer takes almost no room, so one that evaporates slowly can pile up past a layer. A metal complex's saddle is raised as its reactants are, and any other by the mean of its two sides. There are no hydrogen bonds between unlike species, so NH3 and H2O are hindered too much. In 5678 of our rev-vdW-DF2 calculations of a fragment or a saddle in a layer of another, made after this rule was chosen, the mean rise was 0.52 eV, and 0.80 eV by this rule, whose mean error was 0.50 eV (77% of the rises' mean size). 40% of those layers were of O, CO, Cl or F, and 75% on pure metals. A full layer can jam, since a step's products need their whole size in it, which can give a false lack of growth. Growth can be very sensitive to those sizes: making one residue 7% smaller cut one cycle's a hundredfold, and giving fragments that differ only in H their own sizes, in place of one, moved some onsets by over 200 K, in several functionals alike. The model also assumes that H crowds only H, that bare metal atoms crowd only each other, that a co-reactant's own O, N, halogen, Si, B, Al or Zn species crowd only each other (but for O beside a halide or oxide precursor), and that all the rest crowd each other. In DFT's layers those groups do crowd each other. The assumption stands in for a real layer's defects and for reactions on top of it, so the groups' amounts can add up to more than a real face holds. One further run has a single group. Where a layer was calculated in two cells, and its lone fragment binds more strongly in the wider one than in the narrower, that gain is left out, as is any smaller repulsion."}, "checks_against_measurements": ["This model missed our pass mark against published processes (70% of each outcome right, and temperatures within 50 K, better than guessing their median and 75% in order). So did an earlier version, whose cases guided its changes. It ran at its own doses, on flat faces, and is fitted to no case, but wasn't built blind to any. Growth counted, self-limited or not, at any temperature that the paper tried, unless one foreign solid stayed favoured. The figures are rev-vdW-DF2's. Its new cases are too few for a pass. Of 6 processes that grew the metal, it grew it in 3, but all of those are just old cases with one more dose. In 6 that grew an oxide or a nitride, it grew no metal, but nothing else either. For 7 precursors, its temperatures of decomposition were a mean 219 K from the published ones (42% of the absolute temperature; +162 K with its sign), or 120 K (23%; +40 K) if their carbon can become graphite, against 85 K for guessing their median. Many of the published ones are only upper bounds, and one is disputed. On the old cases, which are no test of the changes, it grew the metal in 19 of the 24 that did (RPBE in 4, and rev-vdW-DF2 in 2 if every adsorbate crowds every other), and wrongly in 3 of the 11 that didn't. It was off by 78 K (16%; +58 K) in 18 lowest reported temperatures of growth, against 47 K for guessing, and by 267 K (50%; +255 K) in 8 of decomposition, or 126 K (24%; +37 K) with graphite, against 86 K. Temperatures outside 50 to 650 °C count as those ends, and without graphite 9 of the 15 precursors didn't decompose below 650 °C. Most of the processes that grew the metal burn the ligands of Ru, Rh or Ir, and none confirms the model's growth from a chloride, or of a silicide or an aluminide.", "Against the tabulated enthalpies of 26 whole reactions of 12 precursors (halides, carbonyls and RuO₄), for each molecule of precursor, the mean absolute error was 1.57 eV (47% of the mean size) in rev-vdW-DF2, 1.59 (47%) in r²SCAN+rVV10, 1.94 (57%) in optB88-vdW and 1.76 (52%) in RPBE. Every one was too far uphill in every method, so the methods' spread doesn't show this error. VASP repeated three of them in all but RPBE, and was a further 0.05 to 0.36 eV uphill (2% to 13% of the error). In rev-vdW-DF2, 93 differences between them of over 0.3 eV (5.1 on average) were 15% off, and 95% had the right sign. So rev-vdW-DF2 missed our pass mark (0.5 eV and 15%). For 3 that burn two precursors' ligands, the mean absolute error was 5.53 eV (8.9% of the mean size) in rev-vdW-DF2, 4.46 (7.1%) in r²SCAN+rVV10, 5.67 (9.1%) in optB88-vdW and 4.88 (7.8%) in RPBE. So rev-vdW-DF2 missed our pass mark (the same).", "Against 15 barriers of small molecules on Ru, Rh, Ir and NiAl, derived from measurements (three are those of functionals that match molecular beams, one of them RPBE), the mean absolute error was 0.41 eV (46% of the mean size) in rev-vdW-DF2, 0.50 (55%) in r²SCAN+rVV10, 0.35 (39%) in optB88-vdW and 0.16 (18%) in RPBE. On average rev-vdW-DF2 put the 7 from the gas 0.56 eV (77%) too low, the 5 splittings on the surface 0.29 eV (31%) too low and the 3 recombinations 0.28 eV (22%) too high. In rev-vdW-DF2, 29 differences between them of over 0.2 eV (0.87 on average) were 58% off, and 86% had the right sign. So rev-vdW-DF2 missed our pass mark (0.2 eV and 25%, with differences under 50% off and 85% right in sign). RPBE met it. Trends between faces are barely tested. No measured case had a halogen, a precursor or a large ligand, or was on Mo or a silicide.", "Against 9 binding energies of H, O and small molecules on Ru, Rh and Ir, derived from measurements, the mean absolute error was 0.33 eV (29% of the mean size) in rev-vdW-DF2, 0.49 (43%) in r²SCAN+rVV10, 0.33 (29%) in optB88-vdW and 0.29 (25%) in RPBE. In rev-vdW-DF2, all of them were too strong. RPBE's error is mostly that of NH₃ and two alkanes, which it binds too weakly or not at all. In rev-vdW-DF2, 7 differences between them of over 0.2 eV (0.61 on average) were 25% off, and 100% had the right sign. So rev-vdW-DF2 missed our pass mark (0.2 eV and 25%, with differences under 50% off and 85% right in sign). Trends between faces are barely tested. No measured case had a halogen, a precursor or a large ligand, or was on Mo or a compound."], "this_network": {"fragments": 106, "steps": {"with a saddle": 166, "with no saddle on their lowest proposed path": 3, "with an estimated top": 5}, "layers": 17}, "how_steps_are_given": "Each functional's list is the reaction energy and the barrier (electronic, in eV), and log10 of the rate constant per second at 200, 300 and 400 °C. All are for the bare face, and count from reactants that lie apart, so crowding changes them. A rate is the constant times each reactant's coverage, and a landing's is for one site at its dose's pressure. The bonds and the prefactor are rev-vdW-DF2's, and the prefactor goes with the electronic barrier at 300 °C. The lists of fastest steps rank only scissions, chosen transfers and desorption, and not additions or most other reverse steps, which may be faster.", "cycle": {"simulation": "rev-vdW-DF2's at 75 °C", "outcome": "self-limited growth", "its last cycle's balance for each Ru atom, to two figures, without traces but with side reactions, which an endless supply of gas can make huge": "Ru(chd)(CO)3(g) + 2.7 N2O(g) → Ru(s) + C6H6(g) + 2.7 CO2(g) + 0.28 CO(g) + H2(g) + 2.7 N2(g)", "doubt": "For its gases to leave at 75 °C, the model's crowding has to weaken their binding: C6H6's by at least 1.2 eV. On a real face they may stay, or react in another way.", "route": "One closed route along that cycle's net flows, for one unit of Ru. Others run beside it, so its net reaction needn't be the balance.", "net": {"reaction": "Ru(chd)(CO)3(g) + 3 N2O(g) → Ru(s) + C6H6(g) + 3 CO2(g) + H2(g) + 3 N2(g)", "electronic energy, and free energy at 200, 300 and 400 °C with each gas at 1 bar, in eV": {"rev-vdW-DF2": [-7.81, -10.6, -11.11, -11.62], "r²SCAN+rVV10": [-8.04, -10.83, -11.34, -11.85], "optB88-vdW": [-8.04, -10.83, -11.34, -11.86], "RPBE": [-8.2, -10.99, -11.5, -12.01]}, "agreement": "The functionals agree on the sign at 300 °C, where they differ by up to 0.39 eV, or 3% of its mean size.", "by_other_methods": {"about": "Enthalpy at 298 K, partly from measurement. The gases and the solid's free atoms are in each method, in Gaussians, with rev-vdW-DF2's vibrations. The atoms condense by their elements' measured enthalpies of sublimation (CRC Handbook, 2000), and a compound forms from its elements in rev-vdW-DF2. It has no spin–orbit coupling, whose lowering of a heavy atom would put deposition further downhill. No rate or simulation uses it. Against the tabulated enthalpies of 12 reductions of gaseous halides and oxides by H₂, the mean absolute error was 0.46 eV (20% of the mean size) in ωB97M-V, 0.55 (23%) in ωB97M(2) and 0.35 (15%) in CCSD(T). So ωB97M-V missed our pass mark (0.5 eV and 15%). On the 26 reactions by which the slabs' methods were checked, the mean absolute error was 0.72 eV (21% of the mean size) in ωB97M-V, 0.85 (25%) in ωB97M(2) and 0.32 (9.4%) in CCSD(T). On the 3 that burn ligands, the mean absolute error was 1.68 eV (2.7% of the mean size) in ωB97M-V, 1.68 (2.7%) in ωB97M(2) and 0.32 (2.1%) in CCSD(T) (on the 1 that gave a value). No scored case had Rh or Ir.", "enthalpy_at_25_°C_eV": {"CCSD(T)": -9.76, "ωB97M-V": -10.42, "ωB97M(2)": -9.37}}}, "doses": [{"dose": "Ru(chd)(CO)3", "sum": "Ru(chd)(CO)3(g) + 3 O* → Ru(s) + C6H6(g) + 3 CO2(g) + H2(g)", "steps": [{"step": "Ru(chd)(CO)3(g) → Ru(chd)(CO)3*", "rev-vdW-DF2": [-3.74, 0.0, 3.7, 3.7, 3.6], "r²SCAN+rVV10": [-4.39, 0.0, 3.7, 3.7, 3.6], "optB88-vdW": [-3.45, 0.0, 3.7, 3.7, 3.6], "RPBE": [0.0, 3.7, 3.7, 3.6]}, {"step": "Ru(chd)(CO)3* → Ru(cyclo[CH2CHCHCHCHCH])(CO)3* + H*", "rev-vdW-DF2": [-0.33, 0.54, 10.2, 10.9, 11.4], "r²SCAN+rVV10": [-0.39, 0.52, 10.5, 11.1, 11.6], "optB88-vdW": [-0.27, 0.59, 9.7, 10.5, 11.0], "RPBE": [0.07, 0.92, 6.2, 7.6, 8.6], "bonds_at_the_saddle": "C–H 1.42 Å", "log10_prefactor": 15.7}, {"step": "Ru(cyclo[CH2CHCHCHCHCH])(CO)3* → Ru(CO)3* + cyclo[CH2CHCHCHCHCH]*", "rev-vdW-DF2": [-1.02, 0.12, 12.1, 12.3, 12.5], "r²SCAN+rVV10": [-1.06, 0.16, 11.7, 12.0, 12.2], "optB88-vdW": [-1.04, 0.0, 13.0, 13.1, 13.1], "RPBE": [-1.02, 0.01, 13.0, 13.1, 13.1], "bonds_at_the_saddle": "Ru–C 2.49 Å", "log10_prefactor": 13.4}, {"step": "cyclo[CH2CHCHCHCHCH]* → C6H6* + H*", "rev-vdW-DF2": [-0.62, 0.47, 9.4, 10.1, 10.6], "r²SCAN+rVV10": [-0.7, 0.51, 9.0, 9.8, 10.3], "optB88-vdW": [-0.53, 0.53, 8.7, 9.5, 10.1], "RPBE": [-0.48, 0.55, 8.5, 9.4, 10.0], "bonds_at_the_saddle": "C–H 1.60 Å", "log10_prefactor": 14.2}, {"step": "C6H6* → C6H6(g)", "rev-vdW-DF2": [2.45, 2.45, -9.6, -5.1, -1.9], "r²SCAN+rVV10": [2.83, 2.83, -13.7, -8.5, -4.8], "optB88-vdW": [2.2, 2.2, -7.0, -2.9, -0.1], "RPBE": [0.64, 0.64, 9.6, 10.8, 11.6], "log10_prefactor": 16.4}, {"step": "Ru(CO)3* → Ru(CO)2* + CO*", "note": "Its top isn't a converged saddle, but is held where a learned potential's was.", "rev-vdW-DF2": [-0.11, 0.21, 11.0, 11.3, 11.6], "r²SCAN+rVV10": [-0.18, 0.24, 10.7, 11.1, 11.4], "optB88-vdW": [-0.08, 0.23, 10.8, 11.2, 11.5], "RPBE": [-0.05, 0.26, 10.4, 10.9, 11.2], "log10_prefactor": 13.2}, {"step": "Ru(CO)2* → Ru(CO)* + CO*", "rev-vdW-DF2": [0.18, 0.41, 9.1, 9.9, 10.5], "r²SCAN+rVV10": [0.25, 0.51, 8.0, 9.0, 9.7], "optB88-vdW": [0.07, 0.33, 10.0, 10.6, 11.1], "RPBE": [-0.23, 0.13, 12.1, 12.4, 12.6], "bonds_at_the_saddle": "Ru–O 3.27 Å", "log10_prefactor": 13.5}, {"step": "Ru(CO)* → Ru* + CO*", "rev-vdW-DF2": [-0.19, 0.27, 10.0, 10.5, 10.9], "r²SCAN+rVV10": [-0.21, 0.27, 9.9, 10.5, 10.8], "optB88-vdW": [-0.22, 0.26, 10.1, 10.5, 10.9], "RPBE": [-0.22, 0.31, 9.6, 10.2, 10.6], "bonds_at_the_saddle": "Ru–C 2.84 Å", "log10_prefactor": 12.9}, {"step": "CO* + O* → CO2*", "times": "3", "rev-vdW-DF2": [1.39, 1.67, -4.9, -1.8, 0.4], "r²SCAN+rVV10": [1.45, 1.85, -6.7, -0.9], "optB88-vdW": [1.46, 1.68, -5.0, -1.9, 0.3], "RPBE": [1.5, 1.68, -4.9, -1.8, 0.3], "bonds_at_the_saddle": "O–C 1.69 Å", "log10_prefactor": 12.9}, {"step": "CO2* → CO2(g)", "times": "3", "rev-vdW-DF2": [0.5, 0.5, 10.9, 11.8, 12.4], "r²SCAN+rVV10": [0.74, 0.74, 8.3, 9.7, 10.6], "optB88-vdW": [0.45, 0.45, 11.4, 12.2, 12.8], "RPBE": [-0.37, 0.0, 13.0, 13.1, 13.1], "log10_prefactor": 16.2}, {"step": "2 H* → H2*, with no saddle by assumption", "note": "Many starts of H2* fell apart as they relaxed on the learned potential PET-MAD, so the simulation lets it split and rejoin with no saddle, beside any path that has one. DFT didn't test that.", "reaction_energy_eV": {"rev-vdW-DF2": 0.71, "r²SCAN+rVV10": 0.77, "optB88-vdW": 0.67, "RPBE": 0.66}}, {"step": "H2* → H2(g)", "rev-vdW-DF2": [0.52, 0.52, 9.1, 9.9, 10.5], "r²SCAN+rVV10": [0.69, 0.69, 7.3, 8.5, 9.3], "optB88-vdW": [0.44, 0.44, 9.9, 10.6, 11.1], "RPBE": [0.28, 0.28, 11.6, 12.0, 12.3], "log10_prefactor": 14.5}, {"step": "Ru* → Ru(s)", "reaction_energy_eV": {"rev-vdW-DF2": -1.34, "r²SCAN+rVV10": -1.37, "optB88-vdW": -1.26, "RPBE": -1.24}}]}, {"dose": "N2O", "sum": "3 N2O(g) → 3 N2(g) + 3 O*", "steps": [{"step": "N2O(g) → N2O*", "times": "3", "rev-vdW-DF2": [-1.25, 0.0, 5.1, 5.0, 5.0], "r²SCAN+rVV10": [-1.47, 0.0, 5.1, 5.0, 5.0], "optB88-vdW": [-1.22, 0.0, 5.1, 5.0, 5.0], "RPBE": [-0.2, 0.0, 3.6, 3.1]}, {"step": "N2O* → N2* + O*", "times": "3", "rev-vdW-DF2": [-2.83, 0.04, 12.1, 12.2, 12.2], "r²SCAN+rVV10": [-2.99, 0.02, 12.3, 12.3, 12.4], "optB88-vdW": [-2.95, 0.04, 12.1, 12.2, 12.2], "RPBE": [-3.04, 0.08, 11.7, 11.9, 12.0], "bonds_at_the_saddle": "N–O 1.43 Å", "log10_prefactor": 12.6}, {"step": "N2* → N2(g)", "times": "3", "rev-vdW-DF2": [0.74, 0.74, 8.0, 9.2, 10.1], "r²SCAN+rVV10": [0.84, 0.84, 7.0, 8.4, 9.3], "optB88-vdW": [0.73, 0.73, 8.1, 9.3, 10.2], "RPBE": [0.31, 0.31, 12.6, 13.0, 13.1], "log10_prefactor": 15.8}]}]}, "competing_reactions": {"fastest_steps_of_each_reactant_and_ligand": {"Ru(chd)(CO)3*": [{"step": "Ru(chd)(CO)3* → Ru(chd)(CO)2* + CO*", "rev-vdW-DF2": [-0.52, 0.2, 11.0, 11.4, 11.7], "r²SCAN+rVV10": [-0.49, 0.23, 10.7, 11.2, 11.5], "optB88-vdW": [-0.64, 0.11, 12.0, 12.2, 12.4], "RPBE": [-0.77, 0.14, 11.6, 11.9, 12.1], "bonds_at_the_saddle": "Ru–C 2.72 Å", "log10_prefactor": 13.2}, {"step": "Ru(chd)(CO)3* → Ru(cyclo[CH2CHCHCHCHCH])(CO)3* + H*", "values": "as above"}, {"step": "Ru(chd)(CO)3* + O* → Ru(chd)(CO)2* + CO2*", "note": "Its top isn't a converged saddle, but is held where a learned potential's was.", "rev-vdW-DF2": [0.87, 1.57], "r²SCAN+rVV10": [0.96, 1.76, -3.7, -0.5, 1.8], "optB88-vdW": [0.82, 1.44, -0.3, 2.4, 4.3], "RPBE": [0.73, 1.53, 1.6, 3.6], "log10_prefactor": 15.0}, {"step": "Ru(chd)(CO)3* → Ru(chd)(CO)3(g)", "rev-vdW-DF2": [3.74, 3.74, -19.1, -12.2, -7.3], "r²SCAN+rVV10": [4.39, 4.39, -26.0, -17.9, -12.2], "optB88-vdW": [3.45, 3.45, -16.0, -9.6, -5.2], "RPBE": [8.0, 10.2, 11.7], "log10_prefactor": 20.7}], "N2O*": [{"step": "N2O* → NO* + N*", "rev-vdW-DF2": [-2.16, 0.07, 12.2, 12.3, 12.4], "r²SCAN+rVV10": [-2.24, 0.1, 11.9, 12.1, 12.2], "optB88-vdW": [-2.15, 0.07, 12.2, 12.4, 12.4], "RPBE": [-2.19, 0.05, 12.4, 12.5, 12.5], "bonds_at_the_saddle": "N–N 1.62 Å", "log10_prefactor": 12.9}, {"step": "N2O* → N2* + O*", "values": "as above"}, {"step": "N2O* → N2O(g)", "rev-vdW-DF2": [1.25, 1.25, 5.6, 7.2], "r²SCAN+rVV10": [1.47, 1.47, 1.0, 3.7, 5.6], "optB88-vdW": [1.22, 1.22, 3.7, 5.9, 7.5], "RPBE": [0.2, 0.2, 13.0, 13.1, 13.1], "log10_prefactor": 16.6}], "chd*": [{"step": "chd* → cyclo[CH2CHCHCHCHCH]* + H*", "rev-vdW-DF2": [-0.78, 0.02, 13.0, 13.1, 13.1], "r²SCAN+rVV10": [-0.83, 0.02, 13.0, 13.1, 13.1], "optB88-vdW": [-0.72, 0.09, 13.0, 13.1, 13.1], "RPBE": [-0.64, 0.1, 12.9, 12.9, 13.0], "bonds_at_the_saddle": "C–H 1.39 Å", "log10_prefactor": 13.2}, {"step": "chd* → chd(g)", "rev-vdW-DF2": [2.48, 2.48, -8.4, -3.8, -0.6], "r²SCAN+rVV10": [2.89, 2.89, -12.8, -7.4, -3.7], "optB88-vdW": [2.29, 2.29, -6.4, -2.1, 0.8], "RPBE": [0.72, 0.72, 10.3, 11.7, 12.6], "log10_prefactor": 18.0}], "CO*": [{"step": "CO* → CO(g)", "rev-vdW-DF2": [2.03, 2.03, -5.3, 0.8], "r²SCAN+rVV10": [2.22, 2.22, -7.3, -3.4, -0.6], "optB88-vdW": [1.99, 1.99, -4.8, -1.3, 1.1], "RPBE": [1.65, 1.65, 3.7], "log10_prefactor": 16.2}, {"step": "CO* → C* + O*", "rev-vdW-DF2": [-0.25, 2.03, -8.7, -5.1, -2.5], "r²SCAN+rVV10": [-0.44, 2.07, -9.1, -5.4, -2.8], "optB88-vdW": [-0.18, 2.13, -9.8, -5.9, -3.2], "RPBE": [0.21, 2.42, -12.9, -8.5, -5.4], "bonds_at_the_saddle": "C–O 1.77 Å", "log10_prefactor": 12.8}]}, "the_precursor_alone": {"about": "One dose and purge of the precursor on the clean face at 400 °C, in rev-vdW-DF2's simulation.", "gases_given_off_less_taken_up_per_nm2": {"CO(g)": 370000, "H2(g)": 120000, "Ru(chd)(CO)3(g)": -120000, "C6H6(g)": 120000, "chd(g)": 2.4}, "left_on_each_nm2": {"CCHC*": 0.75, "C2*": 0.13}, "one_of_its_routes": "Ru(chd)(CO)3(g) → Ru(s) + C6H6(g) + 3 CO(g) + H2(g)", "steps": [{"step": "Ru(chd)(CO)3(g) → Ru(chd)(CO)3*", "values": "as above"}, {"step": "Ru(chd)(CO)3* → Ru(cyclo[CH2CHCHCHCHCH])(CO)3* + H*", "values": "as above"}, {"step": "Ru(cyclo[CH2CHCHCHCHCH])(CO)3* → Ru(CO)3* + cyclo[CH2CHCHCHCHCH]*", "values": "as above"}, {"step": "cyclo[CH2CHCHCHCHCH]* → C6H6* + H*", "values": "as above"}, {"step": "C6H6* → C6H6(g)", "values": "as above"}, {"step": "Ru(CO)3* → Ru(CO)2* + CO*", "values": "as above"}, {"step": "Ru(CO)2* → Ru(CO)* + CO*", "values": "as above"}, {"step": "Ru(CO)* → Ru* + CO*", "values": "as above"}, {"step": "CO* → CO(g)", "times": "3", "values": "as above"}, {"step": "2 H* → H2*", "rev-vdW-DF2": [0.71, 0.75, 5.9, 7.5, 8.5], "r²SCAN+rVV10": [0.77, 0.79, 5.4, 7.0, 8.2], "optB88-vdW": [0.67, 0.72, 6.4, 7.9, 8.9], "RPBE": [0.66, 0.7, 6.5, 7.9, 9.0], "bonds_at_the_saddle": "H–H 1.18 Å", "log10_prefactor": 14.1}, {"step": "H2* → H2(g)", "values": "as above"}, {"step": "Ru* → Ru(s)", "values": "as above"}]}, "by_thermodynamics": {"about": "Each reactant's most favourable overall reaction by itself or with the film, whatever its rate, among the calculated solids and this network's gases, by rev-vdW-DF2's free energy at 300 °C.", "Ru(chd)(CO)3": {"reaction": "Ru(chd)(CO)3(g) → Ru(s) + 11/2 C(s) + 3/2 CO2(g) + 2 CH4(g)", "electronic energy, and free energy at 200, 300 and 400 °C with each gas at 1 bar, in eV": {"rev-vdW-DF2": [-3.62, -4.99, -5.26, -5.51], "r²SCAN+rVV10": [-3.72, -5.1, -5.36, -5.61], "optB88-vdW": [-3.59, -4.96, -5.23, -5.48], "RPBE": [-2.92, -4.29, -4.55, -4.81]}, "agreement": "The functionals agree on the sign at 300 °C, where they differ by up to 0.81 eV, or 16% of its mean size."}, "N2O": {"reaction": "1/2 Ru(s) + N2O(g) → 1/2 RuO2(s) + N2(g)", "electronic energy, and free energy at 200, 300 and 400 °C with each gas at 1 bar, in eV": {"rev-vdW-DF2": [-2.04, -1.99, -1.97, -1.95], "r²SCAN+rVV10": [-2.28, -2.23, -2.21, -2.2], "optB88-vdW": [-2.26, -2.21, -2.19, -2.17], "RPBE": [-1.65, -1.6, -1.58, -1.56]}, "agreement": "The functionals agree on the sign at 300 °C, where they differ by up to 0.63 eV, or 32% of its mean size."}}, "decomposition_in_the_gas": {"method": "Single points in Gaussian bases in our DFT code, on PBE0-D3(BJ) structures, for the single steps that a search with the learned potential OrbMol-v2 found likeliest. Saddles have transition-state theory's rates, and bonds that break without one a ceiling, from rejoining at every collision. The rates are for 10 Pa of the vapour in 100 Pa of N2, and are forward ones alone, so less is lost where the products rejoin. Surfaces, chains and routes of several steps aren't counted, and can be far faster. Against 5 measured rates of silanes' and aluminium alkyls' eliminations at high pressure, the rates were off by a mean factor of 18.1 in ωB97M-V, 19.8 in PBE0-D3(BJ) and 86.0 in r²SCAN-D4. As free-energy barriers, in ωB97M-V, 8 differences between them of over 0.2 eV (0.68 on average) were 29% off, and 100% had the right sign. So ωB97M-V missed our pass mark (tenfold, with differences under 50% off and 85% right in sign). No transition metal's rate was checked, nor the slowing at low pressure. These rates aren't in the simulation.", "Ru(chd)(CO)3": {"fastest_at_400_°C": "Ru(chd)(CO)3 → Ru(chd)(CO)2 + CO", "doubts": ["A cyclic diene can pass its hydrogens to the metal and on to another ligand, or lose them as H2, in several steps, which the total lacks."], "log10 of a ceiling on the calculated channels' forward rate per second at 200, 300 and 400 °C": {"ωB97M-V": [0.9, 4.0, 5.7], "PBE0-D3(BJ)": [-1.1, 2.3, 4.6], "r²SCAN-D4": [-1.6, 1.9, 4.3], "ωB97M(2)": [-0.6, 2.7, 4.9], "CCSD(T)": [0.6, 3.7, 5.6]}}, "N2O": {"fastest_at_400_°C": "N2O → N2 + O", "doubts": ["Some of these results are doubtful; see the notes after them."], "log10 of a ceiling on the calculated channels' forward rate per second at 200, 300 and 400 °C": {"ωB97M-V": [-8.2, -5.2, -3.2], "PBE0-D3(BJ)": [-12.3, -8.5, -5.9], "r²SCAN-D4": [-14.2, -10.2, -7.3], "ωB97M(2)": [-8.5, -5.5, -3.4], "CCSD(T)": [-7.4, -4.6, -2.6]}, "notes_on_the_results": {"doubts": ["The fastest channel, N2O → N2 + O, needs a change of spin, so its real rate may be lower by many powers of ten."]}}}}, "simulated_growth": {"about": "Simulated every 25 °C. Growth is the metal's atoms a nm² in the last cycle, and counts from 0.15. It's unlimited, as in chemical vapour deposition, if it's over 30 or if a dose of the precursor by itself still deposits over a quarter as much after 200 to 1,900 s of it, on the shared steps, which lack any traps or routes that this cycle's add. That deposit may then still be changing, by tenfold or more. What one reactant deposits otherwise is named at about that share, and etching is a net loss of the metal. Such rates assume an endless supply of gas. Self-limited growth needn't be saturated, since the cycle may clear the residues that stop a reactant by itself. A window is where growth is self-limited, the metal's share of the deposit is within 9 at.% of the film's, the precursor doesn't go on depositing with its residues, and no foreign solid is named. One is named only if it's favoured at the end of every dose (in unlimited growth, of the precursor's), among the elements and the incomplete set of compounds, nearly all binary, that were calculated. The face also has to hold over one atom a nm² of each of its foreign elements, even if only in whole ligands, so a solid may be favoured within a window too. Of several, the one that gains most for each of its atoms is named, though another may be more stable. Where the cycles swing, and no solid passes that test in all of them, one that passes it in over half of them is named. All four functionals put every checked deposition from a halide, a carbonyl or RuO4 too far uphill, by about half of its enthalpy's mean size, so a lack of growth, or etching, may be false even where they agree.", "doubt": "The precursor's carbon has no sink in the model's main runs, so any that stays shuts the face, and limits the growth by assumption. A lack of deposition by the precursor alone, or a window's upper end, is therefore no sign that it's stable. In the other limit, if its carbon can also become graphite with no barrier, which may be too easy, the precursor alone first goes on depositing at 100 °C in rev-vdW-DF2. Only bare C atoms and chains become graphite, so any other fragments can jam the face, and delay that by over 100 K. At 50 °C in r²SCAN+rVV10 the cycles don't settle, but swing, and their mean is given. Such swings need the model's uniform layer, and may not be real. Whether rev-vdW-DF2 has a window rests on which adsorbates are assumed to crowd each other.", "rev-vdW-DF2": {"outcomes": {"50 °C": "no growth of Ru", "100 to 525 °C": "unlimited growth, with solid C favoured", "550 to 600 °C": "unlimited growth, with solid C favoured; the precursor by itself deposits more if its residues can form RuC (which is unstable to its elements at 300 °C, and so stands for an impure film)", "625 to 650 °C": "unlimited growth, with solid C favoured"}, "°C": [100, 200, 250, 300, 350, 400], "Ru in a cycle": [2.3, 47, 960, 11000, 75000, 130000, 120000], "Ru from the precursor alone, with no sink for its carbon": [0.81, 42, 960, 100000], "Ru from the precursor alone, if its residues can form solids, and its carbon graphite, with no barrier": [0.81, 42, 960, 11000, 76000, 130000, 120000], "C left in broken ligands by its first dose": [0, 0, 0, 0.075, 0.91, 4.7, 11], "at_50_°C_where_the_cycles_give_no_growth": {"left_on_each_nm2": {"CO*": 12, "O*": 11, "H*": 4.1, "NO*": 0.57}, "most_limiting_step": "CO* + O* → CO2*, in the dose and purge of Ru(chd)(CO)3. Its barrier on the bare face is 1.67 eV. Made ten times faster both ways, it raises the growth a few cycles later from 0.15 to 0.4, the most of 11 tried that pile up no residue. Over the last 20 of 200 more cycles the mean growth is 0.4 with that haste, and 0.15 without."}}, "r²SCAN+rVV10": {"outcomes": {"50 °C": "no growth of Ru, with solid RuO2 favoured", "100 °C": "unlimited growth", "125 to 575 °C": "unlimited growth, with solid C favoured", "600 to 650 °C": "unlimited growth, with solid C favoured; the precursor by itself deposits more if its residues can form RuC (which is unstable to its elements at 300 °C, and so stands for an impure film)"}, "°C": [100, 200, 250, 300, 350, 400], "Ru in a cycle": [0.48, 9.6, 190, 2800, 25000, 120000, 120000], "Ru from the precursor alone, with no sink for its carbon": [0.19, 6.9, 190, 2700, 5500, 12000, 57000], "Ru from the precursor alone, if its residues can form solids, and its carbon graphite, with no barrier": [0.19, 6.9, 190, 2800, 25000, 120000, 120000], "where_the_layer_swings_from_cycle_to_cycle_so_that_the_last_ones'_mean_is_given": "50 °C", "C left in broken ligands by its first dose": [0, 0, 0, 0.014, 0.17, 1.1, 3.9], "at_75_°C_where_the_cycles_give_no_growth": {"left_on_each_nm2": {"O*": 13, "CO*": 12, "NO*": 0.25}, "most_limiting_step": "CO* + O* → CO2*, in the dose and purge of Ru(chd)(CO)3. Its barrier on the bare face is 1.85 eV. Made ten times faster both ways, it raises the growth a few cycles later from 0.1 to 0.32, the most of 11 tried that pile up no residue. Over the last 20 of 200 more cycles the mean growth is 0.32 with that haste, and 0.1 without."}}, "optB88-vdW": {"outcomes": {"50 °C": "no growth of Ru", "100 to 550 °C": "unlimited growth, with solid C favoured", "575 to 600 °C": "unlimited growth, with solid C favoured; the precursor by itself deposits more if its residues can form RuC (which is unstable to its elements at 300 °C, and so stands for an impure film)", "625 to 650 °C": "unlimited growth, with solid C favoured"}, "°C": [100, 200, 250, 300, 350, 400], "Ru in a cycle": [3.7, 110, 1900, 19000, 91000, 130000, 120000], "Ru from the precursor alone, with no sink for its carbon": [2.4, 100, 1900, 18000], "Ru from the precursor alone, if its residues can form solids, and its carbon graphite, with no barrier": [2.4, 100, 1900, 19000, 89000, 130000, 120000], "C left in broken ligands by its first dose": [0, 0, 0, 6.3, 15], "at_50_°C_where_the_cycles_give_no_growth": {"left_on_each_nm2": {"CO*": 12, "O*": 11, "NO*": 0.6}, "most_limiting_step": "CO* + O* → CO2*, in the dose and purge of Ru(chd)(CO)3. Its barrier on the bare face is 1.68 eV. Made ten times faster both ways, it raises the growth a few cycles later from 0.15 to 0.44, the most of 12 tried that pile up no residue. Over the last 20 of 200 more cycles the mean growth is 0.44 with that haste, and 0.15 without."}}, "RPBE": {"°C": [100, 200, 250, 300, 350, 400], "Ru in a cycle": [900, 2900, 7800, 15000], "Ru from the precursor alone, with no sink for its carbon": [900, 2700, 450, 110], "Ru from the precursor alone, if its residues can form solids, and its carbon graphite, with no barrier": [900, 2900, 7600, 12000], "C left in broken ligands by its first dose": [0, 0, 0, 0, 0.017, 0.49], "at_75_°C_where_the_cycles_give_no_growth": {"most_limiting_step": "CO* → CO(g), in the dose and purge of Ru(chd)(CO)3. Its barrier on the bare face is 1.65 eV. Made ten times faster both ways, it raises the growth a few cycles later from 0.11 to 0.47, the most of 8 tried that pile up no residue. Over the last 20 of 200 more cycles the mean growth is 0.49 with that haste, and 0.11 without."}}, "rev-vdW-DF2, if every adsorbate crowds every other": {"50 to 400 °C": "no growth of Ru, with solid RuO2 favoured", "425 °C": "unlimited growth, with solid C favoured", "450 to 475 °C": "no growth of Ru, with solid RuO2 favoured", "500 °C": "etching, with solid RuO2 favoured", "525 to 550 °C": "etching", "575 to 600 °C": "etching; the precursor by itself deposits more if its residues can form RuC (which is unstable to its elements at 300 °C, and so stands for an impure film)", "625 to 650 °C": "etching"}}, "one_simulated_cycle": {"about": "Cycle 100 of rev-vdW-DF2's simulation at 75 °C, on each nm². Only the largest amounts are given.", "doses": [{"dose": "Ru(chd)(CO)3", "gases_given_off_less_taken_up": {"CO2(g)": 0.86, "Ru(chd)(CO)3(g)": -0.54, "C6H6(g)": 0.54, "H2(g)": 0.49, "CO(g)": 0.15}, "left_after_its_purge": {"CO*": 12, "O*": 9.8, "H*": 4.0, "NO*": 0.63, "NH*": 0.57, "N*": 0.062}}, {"dose": "N2O", "gases_given_off_less_taken_up": {"N2O(g)": -1.5, "N2(g)": 1.5, "CO2(g)": 0.61, "H2(g)": 0.049}, "left_after_its_purge": {"CO*": 11, "O*": 11, "H*": 3.9, "NO*": 0.63, "NH*": 0.57, "N*": 0.062}}]}, "simulated_window_up_to_400_°C": {"rev-vdW-DF2": "75 °C", "r²SCAN+rVV10": "none", "optB88-vdW": "none", "RPBE": "none", "agreement": "The functionals disagree on whether there is one.", "rev-vdW-DF2, if every adsorbate crowds every other": "none", "what the precursor's own deposition leaves of each window if its carbon can also become graphite with no barrier": {"rev-vdW-DF2": "75 °C"}}}